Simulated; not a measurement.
{"film": "amorphous InGaZnO₄", "defect": "one added H", "series": "Added H atoms in amorphous InGaZnO₄, from site to site", "method": "Plane-wave PAW DFT in our DFT code, at the one k-point (¼, ¼, ¼) and at the film's own fixed lattice. r²SCAN found the structures, with the middle of a smooth cutoff at 330 eV in the searches and then at 540 eV. HSE06, DD-PBE0 and HISS are single points at those structures, at 510 eV. DD-PBE0 has 1/ε∞ = 0.276 of exact exchange, by the film's calculated ε∞, and HISS is a double range-separated hybrid. An even number of electrons was relaxed without spin, and then tested for a lower magnetic state in r²SCAN, but in the hybrids only at saddles with a narrow gap. \"HSE06, relaxed\" is no single point, but has each structure converged again in HSE06. At each charge DFT relaxed starting structures about the site, and for a full shell that stayed there a learned potential proposed more. The lowest form at the site was taken, which needn't be the lowest in the cell. Where hops were searched, it then settled, step by step, into any lower minimum that it reaches with its electrons kept, either over less than 0.2 eV or, if that minimum is no hop away, by a way no higher than its lowest hop. Values are for the settled form unless they say otherwise. H was searched throughout one sphere, of radius 3.5 Å about an O, so its forms lie at different places. At +1 it's a hydroxyl. At −1 it was searched as H⁻ on metal, and separately as a hydroxyl beside two electrons that metals trap within 4.2 Å of the H, and a level takes the lower of those in each method unless it says otherwise. That second search mostly began by drawing two metals together as the O between them made way. It had no learned potential, hops or settling, so how fast its form arises is unknown, and charge 0 wasn't started from it. A formation energy has the Fermi level at the conduction edge, counts O from ½O₂ and H from ½H₂ at rest, and has Kumagai and Oba's correction for a charge's images. A level (q/q′) is the Fermi level at which those charges tie. Levels are counted from the same method's conduction edge in the perfect cell, with its atoms at rest, so a negative one is in the gap and a positive one in the band. That edge is at Γ, from a 2×2×2 mesh. Electrons that spread over more than a quarter of the atoms are the band's, and give no value. Atoms' shares and charges, lengths and harmonic wavenumbers are r²SCAN's. A free energy adds the ideal gas and three modes for each atom that comes or goes, and no other change in the film's vibrations or edges. To see whether the glass itself had relaxed, each full shell's form was undone, with any missing O put back in the best of up to 25 holes. A form one hop away wasn't, and may include such a gain. It's the end of one of the lowest few hops, and others may end lower. In, Ga and Zn count as bonded to O within 2.65, 2.35 and 2.5 Å, and to H within 2.45, 2.2 and 2.25. A bond to O is broken or made if it passes that by 0.15 Å on both sides. Coordinates are in Å from the O, the vacant site, the H or the middle of two H.", "film's_making": "The film is modelled by 8 cubic, periodic and stoichiometric cells of 168 atoms, with no surface and no hydrogen of their own. A learned potential cooled each from a melt, at 10 K/ps from 1,900 to 700 K, at no pressure. r²SCAN relaxed the cells to zero pressure, though a cube keeps a shear stress of about 1 GPa, and aged them: it put a vacancy (neutral, and +2) or a proton at each O, or a hydride beside each metal atom, relaxed, undid that and relaxed again, and kept any form that was over 0.04 eV lower with no O–O or metal–metal bond. A wider search can still find lower ones. A sputtered or ALD film isn't made so, and its structure may differ.", "known_errors": "At 34 sites r²SCAN's search was repeated with twice the effort and another seed. Of their 60 forms, 49 kept their energy within 0.05 eV. Seven came out lower, by up to 0.4 eV (about 30% of r²SCAN's gap), and four higher, by up to 0.75. Forms in five compositions were relaxed again in cells eight times as large, in r²SCAN at the lower cutoff and with no new search. Some bare vacancies then gave their electrons to the band, and fell by 0.4 to 1.5 eV (30% of r²SCAN's gap or more), so the small cell can hold forms that a film wouldn't. They were all three neutral ones whose filled level lay within 0.3 eV of the conduction edge, three of 13 from there to 0.7, and seven of nine at +1 within 0.6, but none of 13 deeper forms. With electrons kept at the defect, 39 levels moved by 0.05 eV (root mean square; 4% of that gap), and 81 formation energies by 0.06, but 20 others, in which more than five atoms move over 0.5 Å, by 0.18 (15%). At the same structures, 16 r²SCAN levels differed in VASP by 0.04 eV, and 40 formation energies by 0.07 (root mean squares; 3 and 5% of the gap). From each method's conduction edge, 29 levels lay on average 0.57 eV higher in r²SCAN than in the RPA with G₀W₀'s edge, and 0.40 higher in HSE06 (19 and 14% of G₀W₀'s gap). DD-PBE0's and HISS's differed from the RPA's by 2 and 5% of it (root mean squares), though their gaps are 17% wider. Those tests were made before the hydroxyl was searched at −1. With about twice the starts its energy stayed within 0.05 eV at 17 of 24 sites, fell at six, by up to 0.3 eV (about 25% of r²SCAN's gap), and rose at one, by 0.4. A site then also starts from the whole cell's other minima, which lowered about one in eight, by a median of 0.3 eV and up to 1.2. Others may be missed by as much. In cells eight times as large, 20 forms with two electrons trapped beside one H were relaxed again too. Five of the nine whose filled level lay over r²SCAN's conduction edge or within 0.3 eV of it gave them to the band, but none of 11 deeper ones. With their electrons kept, their levels moved by 0.05 eV (root mean square; 3% of r²SCAN's gap). With the hydroxyl, 13 r²SCAN levels differed in VASP by 0.02 eV (2% of the gap), and 11 lay on average 0.57 eV over the RPA's, HSE06's 0.36 over, DD-PBE0's 0.04 under and HISS's 0.06 over (19, 12, 1 and 2% of G₀W₀'s gap). The correction for images puts its whole charge at the H, which by a model of two point charges lowers its level by about 0.02 eV.", "lab_check": "We found no measured thermodynamic level or formation energy of this defect in an amorphous film, so those and their trends with composition are unchecked. r²SCAN and HSE06 make H a shallow donor in crystalline ZnO, In₂O₃ and β-Ga₂O₃, as H or muonium is observed to be, while DD-PBE0 and HISS put its (+1/−1) level 0.3 eV under β-Ga₂O₃'s conduction edge. In dense amorphous InGaZnO₄ each method makes the lowest H⁺ stabler than the lowest H⁻ up to the conduction edge, in all eight cells, and in HSE06 no neutral atom was stable at any of 58 sites, as measured carriers and muons imply. A hydroxyl beside two trapped electrons, which was searched after that check, is stabler than the cell's lowest H⁺ at the edge in one of them in DD-PBE0 and HISS, and in none in r²SCAN or HSE06. With no bar set, H⁻'s filled level there (at the 50 or so sites where it stood out from the valence band) was on average 27% shallower in HSE06 than a measured state that grows with H but may be OH's, and 3 to 6% deeper in HISS and DD-PBE0. Five of hydrogen's harmonic wavenumbers in crystalline ZnO and In₂O₃ were 5.3% from measured ones in r²SCAN (root mean square, with the stretches' anharmonicity taken out), which just misses our bar of 5%. HSE06's gap of amorphous InGaZnO₄ is 21% under measured ones, and DD-PBE0's and HISS's are 8 to 9% over.", "cell": {"atoms": "In24 Ga24 Zn24 O96", "side_Å": 12.75, "film's_density_g/cm³": 5.84}, "site": "cell 6, site 161, an O that was chosen at random, apart from its cell's others", "cell's_gap_eV": {"r²SCAN": 1.39, "HSE06": 2.47, "DD-PBE0": 3.43, "HISS": 3.43, "HSE06, relaxed": 2.52}, "calculated_static_permittivity_in_the_correction": 13.1, "charges": [{"charge": "+1", "starting_structures": "57, of which 7 went to another place or bonding", "hydrogen_is": "a hydroxyl", "hydrogen": [{"nearest_O_Å": 0.991, "next_O_Å": 1.83, "between_those_O_Å": 2.79, "nearest_O's_metals": "In at 2.15 Å (6 O), In at 2.25 Å (6 O), In at 2.51 Å (6 O)", "Bader_charge_e": 0.61}], "from_the_chosen_site_Å": 2.78, "film's_change": {"furthest_move": "O by 0.94 Å", "move_over_0.5_Å": "1 O", "bonds_broken": "1 Zn–O"}, "atoms_within_3.5_Å_xyz": "H 0.00 0.00 0.00; O 0.98 -0.07 -0.14; O -1.80 -0.26 -0.26; In 1.08 -0.42 -2.26; In 1.67 -1.79 1.13; Ga -1.98 -1.66 0.89; O 0.59 -0.39 2.77; O -0.41 -2.71 0.90; O -0.79 0.58 -2.75; Ga -2.28 0.78 -1.65; In 2.28 2.05 -0.44; Ga 0.77 1.46 2.67; O -0.70 2.36 2.07; O 0.53 3.22 -0.45; Ga -1.20 3.10 0.37; O 2.29 1.82 1.66; O 1.81 1.61 -2.49", "H's_wavenumbers_cm⁻¹": [3241, 1111, 900], "formation_energy_eV": {"r²SCAN": -0.86, "HSE06": -0.71, "DD-PBE0": -0.33, "HISS": -0.44, "HSE06, relaxed": -0.69}, "of_which_the_images'_correction_in_r²SCAN_eV": 0.11, "to_add_for_a_free_energy_eV": {"for its H, against 0.05 bar of H₂": {"100 °C": 0.44}}}, {"charge": "0", "searched_without": "any start from the hydroxyl beside trapped electrons, which with one electron may be a form too, and the lowest", "starting_structures": "2, of which 1 gave electrons to the conduction band", "hydrogen_is": "H on metal", "hydrogen": [{"nearest_O_Å": 2.308, "its_metals": "Zn at 1.80 Å (4 O)", "Bader_charge_e": -0.11}], "from_the_chosen_site_Å": 3.19, "film's_change": {"furthest_move": "Zn by 0.16 Å"}, "formation_energy_eV": {"r²SCAN": 2.18, "HSE06": 2.45, "DD-PBE0": 2.46, "HISS": 2.55}}, {"charge": "−1", "searched_as": "H⁻ on metal", "starting_structures": "45, of which 10 went to another place or bonding and 13 gave electrons to the conduction band", "hydrogen_is": "H on metal", "hydrogen": [{"nearest_O_Å": 2.39, "its_metals": "Ga at 1.60 Å (4 O)", "Bader_charge_e": -0.44}], "from_the_chosen_site_Å": 2.17, "film's_change": {"furthest_move": "O by 0.51 Å", "move_over_0.5_Å": "1 O"}, "atoms_within_3.5_Å_xyz": "H 0.00 0.00 0.00; Ga -0.84 -0.20 1.35; O 0.83 -1.50 1.67; O -1.95 1.30 0.62; O 0.28 1.85 -1.85; Ga -1.31 2.12 -0.87; In 2.20 0.83 -1.34; O 1.88 -1.31 -1.51; O 2.35 1.28 0.67; O -0.48 -2.62 -1.04; Zn 0.28 -1.44 -2.51; O -2.13 -1.60 1.16; Ga 1.38 -2.69 0.01; Ga -2.19 -2.16 -0.57; O -1.07 0.24 3.16; In 2.83 -0.43 1.83", "H's_wavenumbers_cm⁻¹": [1683, 968, 514], "highest_filled_Kohn–Sham_level_with_over_8%_on_H,_where_near_or_over_the_valence_edge_eV": {"r²SCAN": -0.91, "HSE06": -1.8, "DD-PBE0": -2.71, "HISS": -2.59, "HSE06, relaxed": -1.86}, "formation_energy_eV": {"r²SCAN": 1.6, "HSE06": 1.49, "DD-PBE0": 1.09, "HISS": 1.18, "HSE06, relaxed": 1.45}, "of_which_the_images'_correction_in_r²SCAN_eV": 0.11, "a_lower_form_one_hop_away": {"hop": "H moves among the metals", "barrier_in_r²SCAN_eV": 0.25, "formation_energy_eV": {"r²SCAN": 1.45, "HSE06": 1.38, "DD-PBE0": 0.97, "HISS": 1.02, "HSE06, relaxed": 1.34}}, "to_add_for_a_free_energy_eV": {"for its H, against 0.05 bar of H₂": {"100 °C": 0.31, "250 °C": 0.43}}}, {"charge": "−1", "searched_as": "a hydroxyl beside two trapped electrons", "starting_structures": "95, of which 51 gave electrons to the conduction band, 14 went to another place or bonding and 2 trapped their charge elsewhere in the film", "hydrogen_is": "a hydroxyl", "hydrogen": [{"nearest_O_Å": 0.98, "next_O_Å": 1.9, "between_those_O_Å": 2.84, "nearest_O's_metals": "Ga at 1.89 Å (4 O), Zn at 2.14 Å (4 O), Zn at 2.43 Å (4 O)", "Bader_charge_e": 0.58}], "trapped_electrons": {"of_the_highest_filled_level": "In with 4 O has 19% (and gains 0.64 e), Zn with 4 O has 15% (and gains 0.34 e)", "closest_of_those_metals": "In–Zn at 2.69 Å, against 3.52 in the perfect film"}, "from_the_chosen_site_Å": 3.41, "film's_change": {"furthest_move": "O by 1.95 Å", "move_over_0.5_Å": "4 O and 1 Zn", "bonds_broken": "1 In–O, 1 Ga–O and 3 Zn–O", "bonds_made": "1 In–O and 2 Zn–O"}, "atoms_within_3.5_Å_xyz": "H 0.00 0.00 0.00; O -0.13 -0.71 -0.66; O -0.33 1.20 1.43; Ga -0.73 -2.10 0.49; Ga -0.03 2.39 0.07; Ga 0.30 -0.09 2.64; Zn -2.13 0.32 -1.59; O -1.07 -1.28 2.10; O 1.50 2.05 -0.92; Zn 1.62 -1.29 -1.76; O -1.69 2.12 -0.70; Zn -2.57 1.56 1.15; O 3.01 -1.09 -0.48; O 0.79 -3.08 0.66; O 1.92 -1.09 2.64", "H's_wavenumbers_cm⁻¹": [3435, 1084, 742], "trapped_electrons'_Kohn–Sham_level_eV": {"r²SCAN": -0.01, "HSE06": -0.48, "DD-PBE0": -1.28, "HISS": -0.86}, "formation_energy_eV": {"r²SCAN": 1.4, "HSE06": 1.28, "DD-PBE0": 0.93, "HISS": 1.15}, "of_which_the_images'_correction_in_r²SCAN_eV": 0.06, "to_add_for_a_free_energy_eV": {"for its H, against 0.05 bar of H₂": {"100 °C": 0.44}}, "relaxed_at_+1,_in_r²SCAN_at_the_lower_cutoff": {"over_the_form_given_at_+1_eV": 0.76, "film's_furthest_atom_from_its_first_place_Å": 1.76}}], "level_(+1/−1)_from_the_conduction_edge_eV": {"r²SCAN": 1.13, "HSE06": 1.0, "DD-PBE0": 0.63, "HISS": 0.79}, "that_level_with_each_form_at_−1_eV": {"searched as H⁻ on metal": {"r²SCAN": 1.23, "HSE06": 1.1, "DD-PBE0": 0.71, "HISS": 0.81, "HSE06, relaxed": 1.07}, "searched as a hydroxyl beside two trapped electrons": {"r²SCAN": 1.13, "HSE06": 1.0, "DD-PBE0": 0.63, "HISS": 0.79}}, "that_level_with_the_lower_forms_one_hop_away_eV": {"r²SCAN": 1.13, "HSE06": 1.0, "DD-PBE0": 0.63, "HISS": 0.73}, "stable_charge_at_the_conduction_edge,_before_any_hop": {"r²SCAN": "+1", "HSE06": "+1", "DD-PBE0": "+1", "HISS": "+1"}, "those_methods_agree_on_it": true, "notes": ["At charge 0, relaxing in HSE06 led to another structure, with a move of 0.5 Å, so that has no value.", "In the second form at −1, in r²SCAN, the highest filled level lies over the conduction edge or within 0.3 eV of it, so in a larger cell the band may take its electrons.", "In the second form at −1, relaxing in HSE06 led to another structure, with a move of 0.7 Å, so that has no value.", "In the second form at −1, the film doesn't go back once the defect is undone, but in r²SCAN stays 0.95 eV over where it began."], "note_on_the_runs": "A run of rough relaxations has up to four, with the time of all and the steps of the longest.", "run_times": ["rough r²SCAN relaxations of a search, in our DFT code, 47 runs (168 to 169 atoms): 53 to 2,681 s each on 4 vCPUs (AMD EPYC, Intel Xeon).", "relaxations with a learned potential, and not DFT, 2 runs (169 atoms): 7 to 8 s each on one shared H100.", "rough r²SCAN relaxations of a search, in our DFT code, 12 runs (168 to 169 atoms): 51 to 271 s each on 8 vCPUs (AMD EPYC).", "r²SCAN relaxation and single point, in our DFT code, 5 runs (168 to 169 atoms): 225 to 650 s each on 8 vCPUs (AMD EPYC, Intel Xeon).", "single points in HSE06, DD-PBE0, HISS, with the search for lower states, in our DFT code, 4 runs (168 to 169 atoms): 37 to 90 s each on one H200.", "HSE06 relaxation and single point, in our DFT code, 4 runs (168 to 169 atoms): 20 to 43 s each on one H200.", "r²SCAN force constants by finite differences, in our DFT code, 3 runs (169 atoms): 198 to 753 s each on 8 vCPUs (AMD EPYC, Intel Xeon).", "the molecule H₂ in each method, in our DFT code (2 atoms): 114 s on 8 vCPUs (AMD EPYC).", "single points in HSE06, DD-PBE0, HISS, with the search for lower states, in our DFT code (169 atoms): 69 s on one H100.", "HSE06 relaxation and single point, in our DFT code (169 atoms): 27 s on one H100.", "r²SCAN relaxation and single point, in our DFT code (168 atoms): 17 s on one H100.", "single points in r²SCAN, HSE06, DD-PBE0, HISS, with the search for lower states, in our DFT code (168 atoms): 146 s on one H100.", "single points in HSE06, with the search for lower states, in our DFT code (168 atoms): 40 s on one H100."]}